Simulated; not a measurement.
{"formula": "In3AlAs4", "space_group": "P-43m", "property": "a dopant's or impurity's charge states, levels and formation energy", "of": {"defect": "Ti on In's site"}, "series": ["Guests on In's site in In3AlAs4 (P-43m)", "Ti on In's site in different crystals"], "results": {"r²SCAN+rVV10": {"method": {"name": "r²SCAN+rVV10 supercell at one k-point, searched from several starting structures in PBEsol, corrected for its size, and set against HSE06's band edges, with the energies of the states that are stable or nearly so from a larger supercell of 96 atoms at four k-points", "program": "VASP 6.6.1 for the supercells and the alignment of the band edges, and our DFT code for the host's permittivities, gap in HSE06 and competing phases, with our own scripts for the search, the relaxations and the size correction", "known_error": "As it's run here, against 45 measured levels of 3d metals on a site (19 in Si or Ge), this method was 0.21 eV off on average, or 17% of the gap (101% at worst), and mostly too high, where guessing mid-gap is 24% off. Any that it didn't find in the gap (8) count as at its edge. That missed our pass mark, since it often mistook the change from one guest to another. As it's run here, 30 levels of 3d metals were 0.19 eV from measured ones on average, or 22% of their mean depth, and mostly too high. Any that it didn't find in the gap (1) count as at its edge. The tests of the method as it's run here weren't blind: the calculation, and our rules for which values count, were refined after results on those cases had been seen, though nothing was fitted to them. With earlier builds and no larger supercell, a blind test passed our mark on 28 levels of Ti to Cu, nearly all in tetrahedral semiconductors, whose depths were 0.18 eV from measured ones on average (21% of the mean depth), though both in gaps of over 3.5 eV were 0.8 eV too high. Formation energies were checked only for 8 interstitial 3d metals in Si, and were 0.43 eV (16%) from measured ones on average, and mostly too low.", "formation_energies": "They are VASP's, all lowered by 0.02 eV, which is our DFT code's difference from it on single points at a charge of +1, each with its own elements. That is because VASP's PAW files here are lighter."}, "values": {"host_band_gap_in_HSE06_eV": 1.04, "stable_charges": [1, 0], "transition_levels": [{"charges": "+1/0", "above_valence_band_eV": 0.7, "below_conduction_band_eV": 0.33}], "formation_energy_with_fermi_level_at_valence_band_top_eV": {"+1": 0.89, "0": 1.6, "-1": 2.99}, "formation_energy_with_fermi_level_in_mid_gap_eV": 1.41, "growth_for_these_energies": {"favours_the_defect": "most", "chemical_potentials_from_elements_at_0_K_eV": {"Ti": -1.46, "In": 0.0}, "in_equilibrium_with": ["the phases into which the crystal would decompose, in its place", "solid InAs from the Materials Project", "solid TiAs from the Materials Project"]}, "unpaired_electrons": {"+1": 0, "0": 1}, "capture_of_a_carrier": {"check_of_the_relaxation_energy": {"method": "r²SCAN+rVV10 in VASP, on its own structures, corrected for each cell's size", "in_the_first_supercell_at_one_k_point_eV": 0.13, "in_96_atoms_with_four_k_points_eV": 0.14}, "charge_before": 0, "captures": "hole", "zero_phonon_line_eV": 0.7, "relaxation_energy_eV": 0.13, "mean_phonon_energy_meV": 28, "huang_rhys_factor": 4.7, "classical_barrier_to_nonradiative_capture_eV": 0.63, "emission_peak_if_radiative_eV": 0.57, "emission_width_at_300_K_eV": 0.2}}, "bader_charges": {"method": "Bader's partition of r²SCAN+rVV10's density in our DFT code, on VASP's structures and spins, in units of e. They are usually much smaller than formal charges.", "by_the_cell's_charge": {"+1": {"guest": 1.57, "atom_that_it_replaces": 0.84, "nearest_neighbours": [{"element": "As", "count": 4, "mean_charge": -1.25, "in_the_perfect_crystal": -1.15}]}, "0": {"guest": 1.46, "atom_that_it_replaces": 0.84, "nearest_neighbours": [{"element": "As", "count": 4, "mean_charge": -1.31, "in_the_perfect_crystal": -1.15}]}}}, "second_code": {"method": "Our DFT code repeated the stable states in r²SCAN+rVV10 as single points on VASP's structures and spins, with its own PAW files and its own energies of the elements. It then searched each for a lower electronic state, with the spin free and the atoms held. The structures, the band edges, any change in a larger supercell and any hydrogen-like estimate are taken from the first calculation, so those aren't checked.", "levels_above_valence_band": {"(+1/0)": {"VASP_eV": 0.7, "dft_eV": 0.68, "difference_as_percent_of_the_gap": -2.2}}, "formation_energy_from_the_elements_in_mid_gap": {"VASP_eV": -0.03, "dft_eV": -0.05}, "search_by_charge": {"+1": "It found no state more than 0.05 eV lower.", "0": "It found no state more than 0.05 eV lower."}}, "g0w0": {"method": "Our DFT code ran G₀W₀ from r²SCAN, without spin–orbit coupling, on the host's own cell, with a k-mesh of 3×3×3, and on the defect's closed shells, with the supercell's 48 sites and one k-point. A closed shell's quasiparticle gives the level with the atoms held, and our own code corrects that for the cell's size, taking its charge as a point. VASP's energy of the relaxation that follows is added where an electron leaves, and subtracted where one arrives. A level that takes several electrons at once is the mean of its steps. These levels weren't converged in the cell's size or checked against measurements, and a d or f level can depend strongly on the functional from which G₀W₀ starts.", "host's_gap_eV": 1.07, "levels": {"(+1/0)": {"r²SCAN+rVV10's_level_as_percent_of_HSE06's_gap": 68, "G₀W₀'s_level_above_its_valence_band_eV": 0.92, "as_percent_of_its_gap": 86, "steps": [{"from_charge": 1, "to_charge": 0, "G₀W₀'s_level_with_the_atoms_held_eV": 1.02, "r²SCAN+rVV10's_relaxation_energy_eV": 0.13, "change_in_a_larger_supercell_eV": 0.02}]}}}}, "HSE06": {"method": {"name": "HSE06 supercell at one k-point, with the atoms relaxed from where r²SCAN+rVV10 left them after a search in PBEsol, and corrected for its size, with r²SCAN+rVV10's changes of energy in a larger supercell of 96 atoms at four k-points", "program": "Our DFT code, after the semilocal runs in VASP 6.6.1, with our own scripts for the search, the relaxations and the size correction", "known_error": "As it's run here, against 45 measured levels of 3d metals on a site (19 in Si or Ge), this method was 0.18 eV off on average, or 16% of the gap (101% at worst), where guessing mid-gap is 24% off. Any that it didn't find in the gap (7) count as at its edge. That missed our pass mark, since it often mistook the change from one guest to another. As it's run here, 30 levels of 3d metals were 0.18 eV from measured ones on average, or 21% of their mean depth. Any that it didn't find in the gap (5) count as at its edge. The tests of the method as it's run here weren't blind: the calculation, and our rules for which values count, were refined after results on those cases had been seen, though nothing was fitted to them."}, "values": {"host_band_gap_eV": 1.04, "stable_charges": [1, 0], "transition_levels": [{"charges": "+1/0", "above_valence_band_eV": 0.37, "below_conduction_band_eV": 0.67}], "capture_of_a_carrier": {"charge_before": 1, "captures": "electron", "zero_phonon_line_eV": 0.67, "relaxation_energy_eV": 0.15, "mean_phonon_energy_meV": 29, "huang_rhys_factor": 5.3, "classical_barrier_to_nonradiative_capture_eV": 0.43, "emission_peak_if_radiative_eV": 0.51, "emission_width_at_300_K_eV": 0.22}}}, "DD-RSH-CAM": {"method": {"name": "DD-RSH-CAM supercell at one k-point, with the atoms relaxed from where r²SCAN+rVV10 left them after a search in PBEsol, and corrected for its size, with r²SCAN+rVV10's changes of energy in a larger supercell of 96 atoms at four k-points", "program": "Our DFT code, after the semilocal runs in VASP 6.6.1, with our own scripts for the search, the relaxations and the size correction", "known_error": "As it's run here, against 42 measured levels of 3d metals on a site (19 in Si or Ge), this method was 0.23 eV off on average, or 19% of the gap (89% at worst), where guessing mid-gap is 24% off. Any that it didn't find in the gap (7) count as at its edge. That missed our pass mark, since it often mistook the change from one guest to another. It gave no value for 3 more. As it's run here, 27 levels of 3d metals were 0.44 eV from measured ones on average, or 51% of their mean depth. We count that as a miss. Any that it didn't find in the gap (7) count as at its edge. It gave no value for 3 more, which may be the harder ones. The tests of the method as it's run here weren't blind: the calculation, and our rules for which values count, were refined after results on those cases had been seen, though nothing was fitted to them."}, "values": {"host_band_gap_eV": 1.15, "stable_charges": [1, 0], "transition_levels": [{"charges": "+1/0", "above_valence_band_eV": 0.17, "below_conduction_band_eV": 0.98}]}}}, "formation_energy_from_the_elements_in_mid_gap": {"about": "The guest comes from its element at 0 K, and any atom that it replaces returns to its own, so no compound limits their chemical potentials. The Fermi level is in the middle of HSE06's gap, and each method has its own lowest charge there. The elements have r²SCAN's structures and magnetic orders in each method, but for weak moments and moves worth under 0.05 eV, and any change that r²SCAN found in a larger supercell is added in each. Unless it's noted otherwise, the r²SCAN and rev-vdW-DF2 values are VASP's, shifted by our DFT code's difference from it on single points in r²SCAN. The HSE06 value comes from the same code and supercells as its levels, with no dispersion forces. The rev-vdW-DF2 value comes from single points in VASP on r²SCAN's structures and spins, at each charge within 0.5 eV of the lowest in r²SCAN. HSE06's and rev-vdW-DF2's formation energies haven't been checked against measurements. The charge in mid-gap is +1 in r²SCAN+rVV10, 0 in HSE06, +1 in rev-vdW-DF2. HSE06's value rests on elemental Ti, and a hybrid is poorly suited to a metal with partly filled d bands.", "r²SCAN+rVV10": {"program": "VASP, shifted towards our DFT code", "charge": 1, "energy_eV": -0.05}, "HSE06": {"program": "our DFT code", "charge": 0, "energy_eV": -0.18, "by_charge_with_fermi_level_at_valence_band_top_eV": {"+1": -0.55, "0": -0.18}}, "rev-vdW-DF2": {"program": "VASP, shifted towards our DFT code", "charge": 1, "energy_eV": -0.17}, "agreement": {"on_the_sign": "too near zero to tell", "spread_eV": 0.13, "spread_as_percent_of_the_mean_size": 98}}, "explaining_quantities": {"about": "These are for the first supercell, and the charges that came out stable, except those whose energy is only an estimate. Each functional relaxes from the last one's structure, and stops once it's predicted to gain under 8 meV more (16 in r²SCAN, after its first step), so distances may be a few hundredths of an Å off its own minimum, or still the last one's. One k-point can split bonds that should be equal, by as much as 6% for a soft centre in a narrow gap, and so a splitting of that size doesn't show a real distortion. A guest's move off its site may be false too. Orbitals are Kohn–Sham ones at the supercell's one k-point, which misses the band edges, and count from that functional's own valence-band top with no correction for the cell's charge, so they aren't transition levels. The nearest atoms needn't all be bonded.", "host_band_edges_on_r²SCAN+rVV10's_structure_with_the_mean_potentials_aligned": {"r²SCAN+rVV10": {"valence_band_top_eV": 0.0, "conduction_band_bottom_eV": 0.74}, "HSE06": {"valence_band_top_eV": -0.17, "conduction_band_bottom_eV": 0.87}}, "host_static_permittivity_in_r²SCAN_principal_values": [13.6, 13.6, 13.6], "r²SCAN+rVV10": {"moments_and_shares": "within VASP's atomic spheres", "nearest_atoms_of_the_replaced_atom_Å": {"As": [2.62, 2.62, 2.62, 2.63]}, "by_charge": {"+1": {"nearest_atoms_Å": {"As": [2.49, 2.49, 2.49, 2.49]}, "guest_off_its_site_Å": 0.01, "largest_move_of_a_host_atom_Å": 0.15, "the_cell's_moment_μB": 0, "highest_filled_orbital": {"eV": -0.52, "percent_on_the_guest": 1}, "lowest_empty_orbital": {"eV": 0.85, "percent_on_the_guest": 85}}, "0": {"nearest_atoms_Å": {"As": [2.53, 2.53, 2.53, 2.54]}, "guest_off_its_site_Å": 0.01, "largest_move_of_a_host_atom_Å": 0.11, "the_cell's_moment_μB": 1, "moment_on_the_guest_μB": 0.9, "highest_filled_orbital": {"eV": 0.52, "percent_on_the_guest": 86}, "lowest_empty_orbital": {"eV": 1.15, "percent_on_the_guest": 79}}}}, "HSE06": {"moments_and_shares": "Hirshfeld's and Voronoi's, in our DFT code", "nearest_atoms_of_the_replaced_atom_Å": {"As": [2.62, 2.62, 2.62, 2.63]}, "by_charge": {"+1": {"no_atom_moved_in_this_functional": true, "nearest_atoms_Å": {"As": [2.49, 2.49, 2.49, 2.49]}, "guest_off_its_site_Å": 0.01, "largest_move_of_a_host_atom_Å": 0.15, "the_cell's_moment_μB": 0, "highest_filled_orbital": {"eV": -0.57, "percent_on_the_guest": 1}, "lowest_empty_orbital": {"eV": 1.43, "percent_on_the_guest": 68}}, "0": {"nearest_atoms_Å": {"As": [2.55, 2.55, 2.55, 2.55]}, "guest_off_its_site_Å": 0.01, "largest_move_of_a_host_atom_Å": 0.1, "the_cell's_moment_μB": 1, "moment_on_the_guest_μB": 0.96, "highest_filled_orbital": {"eV": -0.34, "percent_on_the_guest": 53}, "lowest_empty_orbital": {"eV": 1.82, "percent_on_the_guest": 62}}}}, "DD-RSH-CAM": {"moments_and_shares": "Hirshfeld's and Voronoi's, in our DFT code", "nearest_atoms_of_the_replaced_atom_Å": {"As": [2.62, 2.62, 2.62, 2.63]}, "by_charge": {"+1": {"no_atom_moved_in_this_functional": true, "nearest_atoms_Å": {"As": [2.49, 2.49, 2.49, 2.49]}, "guest_off_its_site_Å": 0.01, "largest_move_of_a_host_atom_Å": 0.15, "the_cell's_moment_μB": 0, "highest_filled_orbital": {"eV": -0.56, "percent_on_the_guest": 1}, "lowest_empty_orbital": {"eV": 1.65, "percent_on_the_guest": 64}}, "0": {"nearest_atoms_Å": {"As": [2.55, 2.55, 2.55, 2.55]}, "guest_off_its_site_Å": 0.01, "largest_move_of_a_host_atom_Å": 0.1, "the_cell's_moment_μB": 1, "moment_on_the_guest_μB": 0.98, "highest_filled_orbital": {"eV": -0.51, "percent_on_the_guest": 2}, "lowest_empty_orbital": {"eV": 2.03, "percent_on_the_guest": 55}}}}}, "structure": {"host": {"relaxed_in": "r²SCAN+rVV10", "relaxed_by": "our DFT code", "cell": {"a": 5.973}, "sites": [["In", "3c", 0, 0.5, 0.5], ["Al", "1a", 0, 0, 0], ["As", "4e", 0.2392, 0.2392, 0.2392]], "starting_structure": "an ordered model of a disordered alloy, made by putting other elements into a structure from the Materials Project or the Crystallography Open Database and relaxing it with the learned potential PET-OMat"}, "defect_in_r²SCAN+rVV10": {"supercell_vectors_Å": [[-5.973, -5.973, 5.973], [-5.973, 5.973, 5.973], [-5.973, 0.0, -11.945]], "the_16_nearest_atoms_from_the_guest_by_charge_Å": {"+1": [["As", -1.34, -1.49, 1.48], ["As", 1.33, -1.49, -1.49], ["As", -1.33, 1.48, -1.5], ["As", 1.34, 1.49, 1.49], ["In", -2.98, 2.96, 0.0], ["In", 2.99, 2.96, -0.02], ["In", -2.96, -2.98, -0.03], ["In", 2.97, -2.98, 0.01], ["In", 2.98, -0.03, 2.97], ["In", -2.98, 0.01, 2.98], ["Al", 0.02, -2.98, 2.98], ["Al", -0.02, 2.98, 2.98], ["In", -2.98, -0.03, -2.99], ["Al", -0.02, -2.98, -2.99], ["In", 2.98, 0.01, -3.0], ["Al", 0.03, 2.98, -3.0]], "0": [["As", -1.33, 1.52, -1.53], ["As", -1.33, -1.54, 1.51], ["As", 1.34, 1.52, 1.52], ["As", 1.34, -1.53, -1.51], ["In", -2.95, 2.96, -0.02], ["In", -2.95, -0.02, 2.97], ["In", 2.96, 0.0, 2.96], ["In", -2.95, 0.0, -2.97], ["In", 2.97, 2.95, 0.0], ["In", -2.95, -2.99, 0.0], ["In", 2.96, -0.02, -2.98], ["In", 2.96, -2.99, -0.01], ["Al", 0.0, 2.99, 2.99], ["Al", 0.02, 2.99, -3.0], ["Al", 0.0, -3.0, 2.99], ["Al", 0.01, -3.0, -3.0]]}}}, "notes": {"on all the methods": ["Charges from +1 to −3 were calculated, in a supercell of 48 atoms whose images lie 10.3 Å apart. There, at one mean-value k-point, away from Γ, VASP relaxed 37 defect structures with PBEsol, and then, with r²SCAN+rVV10, the best at each charge that the defect held. A relaxation stops, often at its first step in the second functional, once it is predicted to gain under 4 meV more in the first or 8 meV in the second (16 after its first step), and that gain is counted. One that runs out of steps may have up to 50 meV left. The size correction (after Kumagai and Oba) uses a static permittivity of 13.6. Of the structures in PBEsol, 12 began from random distortions, at charges of +1, 0 and −1. Where PBEsol left other forms near the best there, the lowest few were relaxed in r²SCAN+rVV10 too. Last, one in PBEsol began from the best structure of a nearby charge. That stage found no clearly lower state that is counted.", "Only the nearest neighbours are listed, so longer bonds may be left out.", "Every value leaves out spin–orbit coupling, which in r²SCAN+rVV10 narrows the host's gap by 0.10 eV (14%).", "The host was relaxed with its symmetry kept. On a coarser k-mesh that both codes took, VASP's gap with the supercell's PAW files differs from our DFT code's in HSE06 by −0.013 eV (−1.3%), and in DD-RSH-CAM by −0.074 eV (−6.4%). The conduction-band bottom is set by our DFT code's gap, so depths below it from VASP's cells would change by as much against VASP's own.", "DD-RSH-CAM's share of exact exchange comes from the electronic permittivity in r²SCAN, and wasn't made self-consistent. Fitted to the screening in the random-phase approximation on r²SCAN's bands, its inverse range is 1.17 Å⁻¹.", "The search can still miss a lower structure. In 91 settled defects of a random sample, twelve further random starting structures at each charge that they held lowered the least energy at some Fermi level by over 0.1 eV in 11, in r²SCAN's first supercell. The median of those falls was 0.4 eV (17% of the gap), and the largest 1.9 eV. Counting unstable charges too, 27 of 424 states fell by over 0.1 eV. This record's values include no such further random structures.", "To scale any error here, 0.1 eV is 9.6% of this crystal's gap in HSE06. The tests and other runs of ours that the methods' notes cite mostly used earlier builds of the programs."], "on r²SCAN+rVV10": ["Aligned by the mean electrostatic potential, HSE06's valence-band top lies 0.17 eV below r²SCAN+rVV10's, and its conduction-band bottom 0.13 eV above r²SCAN+rVV10's, whose gap is 0.74 eV with the supercell's settings. Unless it is said below, a deep level stays put while those edges move, so its depth changes by that edge's shift.", "With r²SCAN+rVV10, VASP also relaxed the states that are stable or nearly so in a larger supercell, of 96 atoms whose images lie 14.6 Å apart, and corrected them likewise. That changed their energies by −0.09 eV at +1, −0.07 eV at 0 and −0.08 eV at 0 with the electron trapped. In that cell they and the perfect crystal were last relaxed with four k-points in place of one, which by itself changed their energies by up to 0.04 eV, except that a state with a trapped or a widely spread carrier kept one, and takes that change from a state without it. The results include those changes, while the structures and the relaxation that follows a capture are the first cell's. Any other charge takes the change of the nearest one that was repeated without a trapped carrier. Counting from the valence-band top, the first cell alone gave (+1/0) at 0.68 eV.", "No negative state was found to be stable in the gap (though the crossing (0/−1) lies only 0.36 eV inside the conduction band).", "At a charge of +1, it has 4 As at 2.49 Å, where In had 4 As at 2.63 Å. At a charge of 0, with one unpaired electron and 89% of the atoms' spin on one Ti, it has 4 As at 2.53 Å, where In had 4 As at 2.63 Å.", "These energies put the crystal 8 meV per atom above its competing phases of other formulas, which is within the functional's error, so it is taken as level with them, which narrows the chemical potentials' range or fixes them.", "At a charge of 0 the defect can capture a hole from the valence-band top, which frees 0.70 eV. The atoms then move, by 1.6 amu^½ Å in mass-weighted distance, and give 0.13 eV to phonons, so the emission peaks at 0.57 eV. Of that relaxation, 0.04 eV is the correction for the cell's size, mostly for the ions' polarisation beyond it. The motion and its forces are only those within the cell. By the forces that set off that motion, the phonons' mean energy is 28 meV, and so the Huang–Rhys factor is 4.7. That makes the band 0.14 eV wide at half its height in the cold, and 0.20 eV at 300 K. The two states' parabolas cross 0.63 eV up, which is the classical barrier to capture without light. Any error in HSE06's gap passes into these energies. Stiff modes rule the phonons' mean energy, so the Huang–Rhys factor is a lower bound. This isn't the light of a transition within Ti's own d or f shells, which wasn't calculated. In our tests of an earlier version of this method in GaN, emission peaks were 0.15 to 0.9 eV too low, or 4 to 26% of its gap.", "Where Ti has a partly filled d or f shell, its levels are less sure, since r²SCAN misplaces such a shell.", "With the Fermi level at the valence-band top, the formation energy is 5.51 eV at a charge of −2 and 7.77 eV at −3. By these runs those charges are never stable, and in a larger cell the defect may not keep them.", "The chemical potentials rest on energies at 0 K in r²SCAN+rVV10, by our DFT code, of the elements, the host and any competing phases, each relaxed within its symmetry and searched for lower magnetic states in small cells. Those phases were picked from lists of known and predicted crystals by earlier calculations and learned potentials' estimates, so one may have been missed. Unmeasured cells that seem to be only the host with a little of the guest weren't counted.", "The formation energy depends only on the difference between the two chemical potentials, and other pairs may give the same."], "on HSE06": ["Our DFT code then relaxed the perfect cell and six of the defect's structures in HSE06, on the same lattice but without dispersion forces. The perfect cell's atoms hardly moved. The valence-band top and the gap of 1.04 eV are HSE06's by our DFT code for the crystal's own cell, whose atoms were relaxed likewise, but on a k-mesh and with its symmetry kept. That hardly changed the gap.", "At each structure's end our DFT code searched for a lower electronic state, with the net spin free. The atoms were held in that search, so it can miss a state that is lower only once they have moved. For the states that count it found none more than 0.03 eV lower.", "With r²SCAN+rVV10, VASP also relaxed the states that are stable or nearly so in a larger supercell, of 96 atoms whose images lie 14.6 Å apart, and corrected them likewise. That changed their energies by −0.09 eV at +1 and −0.07 eV at 0. In that cell they and the perfect crystal were last relaxed with four k-points in place of one, which by itself changed their energies by up to 0.04 eV, except that a state with a trapped or a widely spread carrier kept one, and takes that change from a state without it. HSE06 wasn't run in that cell, and its energies at those charges are given the same changes. Any other charge takes the change of the nearest one that was repeated without a trapped carrier. Where its own electron is spread and not trapped, that state takes the change of the one without it.", "As the Fermi level rises through the gap, the defect's charge goes from +1 to 0. (+1/0) lies 0.37 eV above the valence-band top and 0.67 eV below the conduction-band bottom. No negative state was found to be stable in the gap (though the crossing (0/−1) lies only 0.30 eV inside the conduction band).", "Counting from the valence-band top, the study from r²SCAN+rVV10's energies, in the same gap, has (+1/0) at 0.70 eV.", "At a charge of +1, it has 4 As at 2.49 Å, where In had 4 As at 2.63 Å. At a charge of 0, with one unpaired electron and 94% of the atoms' spin on one Ti, it has 4 As at 2.55 Å, where In had 4 As at 2.63 Å.", "The defect's own relaxation in HSE06 gained 0.00 eV at +1, 0.01 eV at 0, 0.02 eV at −1, 0.02 eV at −2 and 0.03 eV at −3.", "At a charge of +1 the defect can capture an electron from the conduction-band bottom, which frees 0.67 eV. The atoms then move, by 1.7 amu^½ Å in mass-weighted distance, and give 0.15 eV to phonons, so the emission peaks at 0.51 eV. Of that relaxation, 0.03 eV is the correction for the cell's size, mostly for the ions' polarisation beyond it. The motion and its forces are only those within the cell. By the forces that set off that motion, the phonons' mean energy is 29 meV, and so the Huang–Rhys factor is 5.3. That makes the band 0.16 eV wide at half its height in the cold, and 0.22 eV at 300 K. The two states' parabolas cross 0.43 eV up, which is the classical barrier to capture without light. Any error in HSE06's gap passes into these energies. Stiff modes rule the phonons' mean energy, so the Huang–Rhys factor is a lower bound. This isn't the light of a transition within Ti's own d or f shells, which wasn't calculated. This hybrid's light, as it's calculated here, wasn't checked against measurement. This capture's relaxation rests on one k-point in the first supercell, and has no usable check on more. ", "Where Ti has a partly filled d or f shell, its levels are less sure, since its starting structures and spins come from semilocal functionals, and a hybrid too can misplace such a shell."], "on DD-RSH-CAM": ["Our DFT code then relaxed the perfect cell and six of the defect's structures in DD-RSH-CAM, on the same lattice but without dispersion forces. The perfect cell's atoms hardly moved. The valence-band top and the gap of 1.15 eV are DD-RSH-CAM's by our DFT code for the crystal's own cell, whose atoms were relaxed likewise, but on a k-mesh and with its symmetry kept. That hardly changed the gap. DD-RSH-CAM's share of exact exchange falls from 100% at short range to 9% at long range, which is the inverse of the crystal's electronic permittivity, and is half way between at 0.4 Å.", "At each structure's end our DFT code searched for a lower electronic state, with the net spin free. The atoms were held in that search, so it can miss a state that is lower only once they have moved. For the states that count it found none more than 0.03 eV lower.", "With r²SCAN+rVV10, VASP also relaxed the states that are stable or nearly so in a larger supercell, of 96 atoms whose images lie 14.6 Å apart, and corrected them likewise. That changed their energies by −0.09 eV at +1 and −0.07 eV at 0. In that cell they and the perfect crystal were last relaxed with four k-points in place of one, which by itself changed their energies by up to 0.04 eV, except that a state with a trapped or a widely spread carrier kept one, and takes that change from a state without it. DD-RSH-CAM wasn't run in that cell, and its energies at those charges are given the same changes. Any other charge takes the change of the nearest one that was repeated without a trapped carrier. Where its own electron is spread and not trapped, that state takes the change of the one without it.", "As the Fermi level rises through the gap, the defect's charge goes from +1 to 0. (+1/0) lies 0.17 eV above the valence-band top and 0.98 eV below the conduction-band bottom. No negative state was found to be stable in the gap (though the crossing (0/−1) lies only 0.13 eV inside the conduction band).", "Counting from the valence-band top, the study from r²SCAN+rVV10's energies, in HSE06's gap of 1.0 eV, has (+1/0) at 0.70 eV. That puts (+1/0) 0.33 eV below HSE06's conduction-band bottom.", "At a charge of +1, it has 4 As at 2.49 Å, where In had 4 As at 2.63 Å. At a charge of 0, with one unpaired electron and 96% of the atoms' spin on one Ti, it has 4 As at 2.55 Å, where In had 4 As at 2.63 Å.", "In DD-RSH-CAM some of the charge is in a band at a charge of −2, so that state is left out.", "The defect's own relaxation in DD-RSH-CAM gained 0.00 eV at +1, 0.02 eV at 0, 0.03 eV at −1 and 0.05 eV at −3.", "At a charge of +1 the defect can capture an electron from the conduction-band bottom, which frees 0.98 eV. The atoms then move, by 1.8 amu^½ Å in mass-weighted distance, and give 0.17 eV to phonons, so the emission peaks at 0.81 eV. Of that relaxation, 0.03 eV is the correction for the cell's size, mostly for the ions' polarisation beyond it. The motion and its forces are only those within the cell. By the forces that set off that motion, the phonons' mean energy is 29 meV, and so the Huang–Rhys factor is 5.8. That makes the band 0.16 eV wide at half its height in the cold, and 0.23 eV at 300 K. The two states' parabolas cross 0.99 eV up, which is the classical barrier to capture without light. Any error in DD-RSH-CAM's gap passes into these energies. Stiff modes rule the phonons' mean energy, so the Huang–Rhys factor is a lower bound. This isn't the light of a transition within Ti's own d or f shells, which wasn't calculated. This hybrid's light, as it's calculated here, wasn't checked against measurement. This capture's relaxation rests on one k-point in the first supercell, and has no usable check on more. ", "Where Ti has a partly filled d or f shell, its levels are less sure, since its starting structures and spins come from semilocal functionals, and a hybrid too can misplace such a shell."]}, "run_times": ["HSE06 single point, with a search for lower states, in our DFT code, 2 runs (48 atoms): 197 to 758 s each on 8 vCPUs (AMD EPYC, Intel Xeon).", "HSE06 relaxation, with a search for lower states, in our DFT code, 7 runs (48 atoms): 168 to 1,531 s each on 8 vCPUs (AMD EPYC, Intel Xeon).", "HSE06 band edges of the host in our DFT code, 2 runs (8 atoms): 11 to 29 s each on 16 vCPUs (AMD EPYC, Intel Xeon).", "HSE06 relaxation of the host's own cell in our DFT code (8 atoms): 22 s on 8 vCPUs (Intel Xeon).", "DD-RSH-CAM single point, with a search for lower states, in our DFT code, 2 runs (48 atoms): 288 to 923 s each on 8 vCPUs (Intel Xeon).", "DD-RSH-CAM relaxation, with a search for lower states, in our DFT code, 7 runs (48 atoms): 293 to 2,403 s each on 8 vCPUs (Intel Xeon).", "DD-RSH-CAM band edges of the host in our DFT code, 2 runs (8 atoms): 16 to 19 s each on 16 vCPUs (AMD EPYC, Intel Xeon).", "DD-RSH-CAM relaxation of the host's own cell in our DFT code (8 atoms): 57 s on 8 vCPUs (Intel Xeon).", "HSE06 single point of a reference in our DFT code, 2 runs (1 to 2 atoms): 15 to 21 s each on 8 vCPUs (AMD EPYC).", "r²SCAN+rVV10 single point, with a search for lower states, in our DFT code, 3 runs (48 atoms): 31 to 195 s each on 8 vCPUs (AMD EPYC, Intel Xeon).", "r²SCAN+rVV10 single point of a reference in our DFT code, 2 runs (1 to 2 atoms): 3 to 9 s each on 8 vCPUs (AMD EPYC).", "G₀W₀ of the host in our DFT code (8 atoms): 101 s on 16 vCPUs (Intel Xeon).", "G₀W₀ of a doped supercell in our DFT code (48 atoms): 50 s on 16 vCPUs (AMD EPYC)."]}